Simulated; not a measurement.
{"material": "CuSe", "space_group": "Cmcm (63)", "method": "Plane-wave PAW DFT in our DFT code, on a perfect, fully ordered crystal, which may really be disordered, or stable only at another pressure or temperature. The main method, r²SCAN, relaxed it at 0 K within its space group, and searched its primitive cell for a lower electronic or magnetic state. Its Fermi surface is in r²SCAN, PBEsol, LAK (the meta-GGA of Lebeda, Aschebrock and Kümmel), HSE06 and r²SCAN with spin–orbit coupling, all from that structure and any moments, with no further search. Spin–orbit coupling is left out unless it's named. The interpolated bands were cut into sheets at a row of energies, for a thermal mean at 295 K, and Chambers's formula was summed over the electrons' semiclassical orbits on them, without magnetic breakdown. Except in any section on phonons, the scattering isn't calculated. Every state is assumed to have either the same mean free path λ or the same relaxation time, whose size then cancels from the weak-field Hall coefficient.", "definitions": "The Hall tensor R is that of E = (R B) × J, and is negative for electrons. Its mean is a third of its trace. The Hall density is 1/|eR|, from that mean, and counts the carriers only for a single round pocket. ρλ is the resistivity times an equal path, and its mean is that of the mean conductivity. The Hall mobility is the size of the mean R over the mean resistivity, so in an anisotropic metal it mixes directions. It's left out where the anisotropy is extreme, or puts it above the mobility for every choice of axes. The ballistic conductance is per area of the named plane. x lies along a, y in the plane of a and b, and z at right angles to both.", "tests": "Our tests, as shares of a Hall tensor's largest component (or of 0.5e-10 m³/C, if that is more), for assumed scattering: in the main method, finer meshes and sheets moved about 4,000 metals' tensors at 0 K by a median 0.3%, about one in 100 by over 10%, and the worst by 56%. Our own sum over the triangles stands in for the orbits where the usual sheets failed, where ρλ differs over tenfold between directions, or where the tensors at 0 and 295 K lie very far apart. In PBEsol, VASP with BoltzTraP2 repeated 131 cells of up to 8 atoms within a median 2.5% for equal paths and 5% for equal times, though a tenth were over about 20% off, and the worst 73%. The finer settings moved the mean transverse magnetoresistance at 100 T nm by a median 0.3% of itself and up to 20%, where it's over 0.001%. HSE06's k-mesh is twice as coarse as the others', and neither it nor the phonons' meshes were tested.", "lab_check": "Our Hall coefficients missed their lab check, which was fixed beforehand for equal paths. In 15 nonmagnetic compounds at room temperature, two of them silicides and none an aluminide, the main method's differed from the measured ones by a median 59%, with one sign wrong, and 5 of 14 elements' signs were wrong too. For equal times the compounds' differed by 57%, with no sign wrong. With the phonons' own scattering they differed by 39%, with no sign wrong, in the 14 that gave a value. Most of the measurements are of films or were read off figures, and three doubtful ones were left out. Other studies of three of our worst misses, which we looked for only afterwards, differ from those used by up to tenfold and lie nearer to ours, so these figures may overstate our errors up to twofold.", "series": ["The Cu–Se system: Hall coefficients"], "doubts": ["Some of these results are doubtful; see the notes after them."], "with_the_phonons'_scattering": "Its phonons weren't calculated, so its stability is unchecked too.", "Hall_coefficient_at_295_K_for_assumed_scattering_1e-10_m3_C": {"r²SCAN": {"equal_mean_free_paths": {"field along a": 1.37, "field along b": 7.9, "field along c": 7.67, "mean": 5.65}, "equal_relaxation_times": {"field along a": -0.473, "field along b": 6.61, "field along c": 7.91, "mean": 4.68}}, "PBEsol": {"equal_mean_free_paths": {"field along a": 0.854, "field along b": 8.65, "field along c": 7.64, "mean": 5.71}, "equal_relaxation_times": {"field along a": -0.908, "field along b": 6.81, "field along c": 7.97, "mean": 4.62}}, "LAK": {"equal_mean_free_paths": {"field along a": 1.83, "field along b": 7.46, "field along c": 7.68, "mean": 5.66}, "equal_relaxation_times": {"field along a": 0.142, "field along b": 6.56, "field along c": 7.79, "mean": 4.83}}, "HSE06": {"equal_mean_free_paths": {"field along a": 1.59, "field along b": 8.03, "field along c": 7.69, "mean": 5.77}, "equal_relaxation_times": {"field along a": 0.141, "field along b": 6.18, "field along c": 7.39, "mean": 4.57}}, "r²SCAN with spin–orbit coupling": {"equal_mean_free_paths": {"field along a": 1.24, "field along b": 8.19, "field along c": 7.68, "mean": 5.7}, "equal_relaxation_times": {"field along a": -0.823, "field along b": 6.65, "field along c": 7.87, "mean": 4.57}}}, "its_mean_for_equal_paths": {"sign": "All 5 methods with a value have it positive, though they share that assumption.", "range_across_methods_1e-10_m3_C": 0.12, "as_percent_of_their_mean_size": 2.1}, "from_that_mean": {"r²SCAN": {"sign": "as of holes", "Hall_density_1e22_per_cm3": 1.1, "Hall_density_per_atom": 0.217, "Hall_mobility_for_each_nm_of_path_cm2_V_s": 2.32}, "PBEsol": {"sign": "as of holes", "Hall_density_1e22_per_cm3": 1.09, "Hall_density_per_atom": 0.215, "Hall_mobility_for_each_nm_of_path_cm2_V_s": 2.35}, "LAK": {"sign": "as of holes", "Hall_density_1e22_per_cm3": 1.1, "Hall_density_per_atom": 0.217, "Hall_mobility_for_each_nm_of_path_cm2_V_s": 2.32}, "HSE06": {"sign": "as of holes", "Hall_density_1e22_per_cm3": 1.08, "Hall_density_per_atom": 0.213, "Hall_mobility_for_each_nm_of_path_cm2_V_s": 2.37}, "r²SCAN with spin–orbit coupling": {"sign": "as of holes", "Hall_density_1e22_per_cm3": 1.09, "Hall_density_per_atom": 0.215, "Hall_mobility_for_each_nm_of_path_cm2_V_s": 2.34}}, "by_band_in_r²SCAN_for_equal_paths": {"about": "The bands near the Fermi level, upwards in energy, but for those with next to no part. Two that a screw axis sticks together on a face of the zone count as one.", "bands": [{"percent_of_the_conductivity": 12.6, "part_of_the_mean_Hall_coefficient_1e-10_m3_C": 0.882}, {"percent_of_the_conductivity": 20.3, "part_of_the_mean_Hall_coefficient_1e-10_m3_C": 1.06}, {"percent_of_the_conductivity": 26.2, "part_of_the_mean_Hall_coefficient_1e-10_m3_C": 1.38}, {"percent_of_the_conductivity": 40.9, "part_of_the_mean_Hall_coefficient_1e-10_m3_C": 2.32}]}, "magnetoresistance": {"about": "The rise of the resistivity in a field, in % and to no finer than 0.001, for equal paths. It depends only on the field times the path. A mean is over fields and currents along x, y and z. These values have no lab check.", "transverse_mean": {"r²SCAN": {"100 T nm": 0.87, "1000 T nm": 31.0}, "PBEsol": {"100 T nm": 0.92, "1000 T nm": 31.0}, "LAK": {"100 T nm": 0.89, "1000 T nm": 31.0}, "HSE06": {"100 T nm": 0.79, "1000 T nm": 30.0}, "r²SCAN with spin–orbit coupling": {"100 T nm": 2.8, "1000 T nm": 84.0}}, "longitudinal_mean": {"r²SCAN": {"100 T nm": 0.51, "1000 T nm": 6.6}, "PBEsol": {"100 T nm": 0.48, "1000 T nm": 6.6}, "LAK": {"100 T nm": 0.56, "1000 T nm": 6.8}, "HSE06": {"100 T nm": 0.42, "1000 T nm": 5.4}, "r²SCAN with spin–orbit coupling": {"100 T nm": 0.52, "1000 T nm": 6.8}}, "in_r²SCAN_at_100_T_nm": {"field along x": {"current along x": 0.053, "current along y": 0.089, "current along z": 1.9}, "field along y": {"current along x": 0.071, "current along y": 0.14, "current along z": 1.8}, "field along z": {"current along x": 0.31, "current along y": 1.1, "current along z": 1.3}}}, "Fermi_surface": {"r²SCAN": {"rho_lambda_1e-16_ohm_m2": {"along a": 16.3, "along b": 18.5, "along c": 127.0, "mean": 24.3}, "mean_speed_1e5_m_s": 5.17, "ballistic_conductance_1e15_S_m2": {"(001)": 0.129, "(100)": 0.398, "(010)": 0.368, "(110)": 0.383, "(101)": 0.39, "(011)": 0.343, "(111)": 0.377}}, "PBEsol": {"rho_lambda_1e-16_ohm_m2": {"along a": 16.3, "along b": 18.7, "along c": 118.0, "mean": 24.3}, "mean_speed_1e5_m_s": 5.1, "ballistic_conductance_1e15_S_m2": {"(001)": 0.134, "(100)": 0.4, "(010)": 0.367, "(110)": 0.384, "(101)": 0.391, "(011)": 0.342, "(111)": 0.378}}, "LAK": {"rho_lambda_1e-16_ohm_m2": {"along a": 16.3, "along b": 18.4, "along c": 128.0, "mean": 24.3}, "mean_speed_1e5_m_s": 5.06, "ballistic_conductance_1e15_S_m2": {"(001)": 0.129, "(100)": 0.398, "(010)": 0.368, "(110)": 0.383, "(101)": 0.389, "(011)": 0.343, "(111)": 0.377}}, "HSE06": {"rho_lambda_1e-16_ohm_m2": {"along a": 16.2, "along b": 18.7, "along c": 129.0, "mean": 24.4}, "mean_speed_1e5_m_s": 6.16, "ballistic_conductance_1e15_S_m2": {"(001)": 0.127, "(100)": 0.4, "(010)": 0.365, "(110)": 0.384, "(101)": 0.392, "(011)": 0.34, "(111)": 0.378}}, "r²SCAN with spin–orbit coupling": {"rho_lambda_1e-16_ohm_m2": {"along a": 16.3, "along b": 18.5, "along c": 135.0, "mean": 24.4}, "mean_speed_1e5_m_s": 5.14, "ballistic_conductance_1e15_S_m2": {"(001)": 0.123, "(100)": 0.398, "(010)": 0.367, "(110)": 0.383, "(101)": 0.389, "(011)": 0.342, "(111)": 0.376}}}, "at_0_K": {"Hall_coefficient_1e-10_m3_C": {"r²SCAN": {"equal_mean_free_paths": {"field along a": 1.42, "field along b": 7.72, "field along c": 7.68, "mean": 5.61}, "equal_relaxation_times": {"field along a": -0.456, "field along b": 6.59, "field along c": 7.93, "mean": 4.69}}}, "largest_change_of_a_component_with_finer_meshes_and_sheets_in_r²SCAN": {"equal_mean_free_paths": {"1e-10_m3_C": 0.022, "percent_of_the_largest_component": 0.3}, "equal_relaxation_times": {"1e-10_m3_C": 0.035, "percent_of_the_largest_component": 0.4}}}, "copper_calculated_likewise": {"Hall_coefficient_at_295_K_1e-10_m3_C": {"with_the_phonons'_scattering": {"r²SCAN": -0.399, "PBEsol": -0.389, "RPBE": -0.477}, "equal_mean_free_paths": {"r²SCAN": -0.357, "PBEsol": -0.358, "LAK": -0.35, "HSE06": -0.375}, "equal_relaxation_times": {"r²SCAN": -0.452, "PBEsol": -0.453, "LAK": -0.444, "HSE06": -0.472}}, "transverse_magnetoresistance_at_100_T_nm_percent": {"r²SCAN": 0.027, "PBEsol": 0.027, "LAK": 0.027, "HSE06": 0.028}}, "structure_in_r²SCAN": {"conventional_cell": {"lengths_A": [3.9303, 6.998, 17.1493], "angles_deg": [90.0, 90.0, 90.0]}, "primitive_vectors_A": [[1.9651, -3.499, 0.0], [1.9651, 3.499, 0.0], [0.0, 0.0, 17.1493]], "fractional_sites": [["Cu", 0.9186, 0.0814, 0.25], ["Cu", 0.0814, 0.9186, 0.75], ["Cu", 0.8477, 0.1523, 0.6111], ["Cu", 0.1523, 0.8477, 0.1111], ["Cu", 0.8477, 0.1523, 0.8889], ["Cu", 0.1523, 0.8477, 0.3889], ["Se", 0.2453, 0.7547, 0.25], ["Se", 0.7547, 0.2453, 0.75], ["Se", 0.5146, 0.4854, 0.5699], ["Se", 0.4854, 0.5146, 0.0699], ["Se", 0.5146, 0.4854, 0.9301], ["Se", 0.4854, 0.5146, 0.4301]]}, "notes_on_the_results": {"doubts": ["In HSE06 the program warned of a possible lower state, with a gap or unpaired spins, though true metals can get that warning too. None was searched for.", "For a field along at least one axis, the Hall coefficient's sign depends on the scattering.", "In r²SCAN its ρλ differs 7.8-fold between directions, so a polycrystal's Hall coefficient can lie far from this mean."]}, "run_times": ["r²SCAN relaxation of the crystal, with a search for lower electronic states, in our DFT code (12 atoms): 409 s on 32 vCPUs (Intel Xeon).", "r²SCAN Fermi sheets at 295 K, with their orbits in a magnetic field, in our DFT code (12 atoms): 116 s on 16 vCPUs (AMD EPYC).", "r²SCAN Fermi sheets at 0 K, with their orbits in a magnetic field, in our DFT code, 2 runs (12 atoms): 71 to 200 s each on 16 vCPUs (Intel Xeon).", "PBEsol Fermi sheets at 295 K, with their orbits in a magnetic field, in our DFT code (12 atoms): 65 s on 16 vCPUs (AMD EPYC).", "LAK Fermi sheets at 295 K, with their orbits in a magnetic field, in our DFT code (12 atoms): 170 s on 16 vCPUs (Intel Xeon).", "HSE06 Fermi sheets at 295 K, with their orbits in a magnetic field, in our DFT code (12 atoms): 833 s on 16 vCPUs (Intel Xeon).", "r²SCAN with spin–orbit coupling Fermi sheets at 295 K, with their orbits in a magnetic field, in our DFT code (12 atoms): 584 s on 16 vCPUs (Intel Xeon)."]}